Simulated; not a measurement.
{"property": "hyperfine couplings of a paramagnetic defect, as ESR and ENDOR would see them", "host": "wurtzite GaN", "formula": "GaN", "defect": "As on a site of N next to an interstitial H", "symbol": "As_N–H_i", "charge": 0, "spin_S": "1/2", "method": "Every coupling is calculated by DFT, and not measured, in the plane-wave PAW program VASP 6.6.1 (a patched build), with the tensors as in Szász, Hornos, Marsman and Gali (Phys. Rev. B 88, 075202). Each is under its method's name: the screened hybrid HSE06; DD-PBE0, an unscreened hybrid with a share of 1/ε∞ = 0.184 of exact exchange (with ε∞ from r²SCAN in our DFT code); the meta-GGA r²SCAN; or the GGA PBEsol. With less exact exchange a trapped carrier tends to spread further. The cell has 156 sites, on r²SCAN's lattice from our DFT code, with one mean-value k-point, a cutoff of 405 eV and the PAW files As_GW, Ga_d_GW, H and N. The starting structure and the spin came from an earlier search over sites, shapes and spins, in r²SCAN and HSE06 in our DFT code. HSE06 relaxed it at that spin, aiming at forces under 0.05 eV/Å. Each method was then made self-consistent at that one structure and spin, from HSE06's orbitals. To show the one k-point's error, which is probably smaller in the hybrids, PBEsol was also run on a 2×2×2 Monkhorst–Pack mesh. The contact term includes VASP's perturbative term for the core's polarisation at N, which VASP finds with a GGA's potential in every method. It leaves out the frozen core's polarisation at As and Ga. The calculation is scalar-relativistic, with no spin–orbit coupling, and so has no g shift and no orbital term. It has no vibrations either. Nuclear spins, moments and abundances are from EasySpin's table, after Stone (IAEA INDC(NDS)-0658 and 0650).", "lab_check": "For nuclei other than transition-metal guests' own, the method passed its check against 73 measured couplings of 45 centres: HSE06's median error in a coupling's size was 7%, with 65 within 30%. DD-PBE0's was 7%, r²SCAN's 10% and PBEsol's 19%. HSE06's median error in 16 measured quadrupole couplings' sizes was 8%, and 58 of 71 centres had the point group of their source's model. Signs weren't checked, and many of the measured values were read from abstracts or from others' tables. Another 8 measured centres have no finished calculation.", "known_error": "In tests in HSE06 on a few centres, the largest coupling of the atom with the most spin changed by up to 7% in a cell twice as large (5 centres, in SiC, AlN, Si₃N₄ and HfO₂), by up to 3% with a higher cutoff and finer grids (9 centres), and by under 1% when relaxed further (10). In the first two of those tests, weaker couplings changed by up to 11% and 6%. All of those were at the Γ point. For five more centres in smaller cells of InGaZnO₄, In₂O₃ and ZnO, three of them at a mean-value point, the higher cutoff and finer grids changed none by over 4%. In narrower gaps the spin reaches further, and the errors are larger: for Se⁺ in Si, in PBEsol, 512 sites on a mesh changed the nearest Si's coupling by about 20%, and a weaker one by over a factor of two. Each PAW file was tested on a few small radicals or free ions, against all-electron X2C in PySCF in the same functional, with the coupling's operator by our own code. Each isotope below has VASP's error in a for the worst test with s-like spin, and for the worst with pure p or d spin, whose a comes from polarisation alone, where there was such a test. Those errors are percentages of the all-electron HSE06 value, and a positive one lies on the side away from zero. With p or d spin, much of r²SCAN's and PBEsol's difference from HSE06 in a is this error in the core's treatment, so b and the atoms' spins compare the functionals more fairly. The field gradients weren't tested in that way. Quadrupole couplings of B, Zn, Ga, Ge and In may be somewhat off. Searching 61 defects again, with three times the random moves, found a lower state at 7 of their 183 stable charges (4%).", "definitions": "Couplings are for H = S·A·I, with the state's whole spin S, and include the sign of the isotope's magnetic moment. The isotropic part a is the contact term. The axial part b is half of the dipolar principal value of largest size, so an axial tensor has a + 2b along its axis and a − b across it. At g = 2, 28.0 MHz splits a line by 1 mT. Vzz is the electric field gradient's principal value of largest size, and η is |Vxx − Vyy|/|Vzz|. In the methods other than HSE06, b and Vzz are from the principal values whose axes lie nearest to HSE06's. An atom's spin is the net spin, in electrons, of all the space that is nearer to it than to any other atom, so a vacancy's is shared among its neighbours. The parts by angular momentum are those within its PAW sphere, which misses much of a diffuse orbital and can take in some of a neighbour's. Places are in Å from the defect's middle. They and the axes are in the Cartesian frame of the primitive cell below. A small v is a vacancy.", "notes": ["In the search this charge was never the lowest, at any Fermi level in the gap, so it would be seen only out of equilibrium, as after light or irradiation."], "structure_in_HSE06": {"in_words": "One H lies between the sites, with 1 N at 1.06 Å. One As lies on a 4-fold site of N, with 4 Ga at 2.27 to 2.30 Å and 1 H at 2.91 Å. Those two atoms are 2.91 Å apart. Of the host's other atoms, these have drawn apart: N–Ga from 1.95 to 2.87 Å.", "atoms_as_element_x_y_z_spin": ["H 0.00 0.66 1.30 0.24", "As 0.00 -0.66 -1.30 0.01", "N 0.00 1.70 1.12 0.16", "Ga 0.00 -1.06 1.89 0.24", "Ga 0.00 1.54 -0.77 0.01", "Ga -1.84 -1.80 -0.63 0.00", "Ga 1.84 -1.80 -0.63 0.00", "Ga 0.01 -0.71 -3.59 0.01", "Ga 1.68 2.16 1.87 0.00", "Ga -1.68 2.17 1.87 0.00"]}, "spin_on_all_atoms_by_element": {"HSE06": {"As": 0.01, "Ga": 0.33, "H": 0.24, "N": 0.43}, "DD-PBE0": {"As": 0.01, "Ga": 0.33, "H": 0.23, "N": 0.43}, "r²SCAN": {"As": 0.01, "Ga": 0.32, "H": 0.22, "N": 0.46}, "PBEsol": {"As": 0.01, "Ga": 0.33, "H": 0.2, "N": 0.47}, "PBEsol on the mesh": {"As": 0.01, "Ga": 0.33, "H": 0.2, "N": 0.47}}, "isotopes": {"¹H": {"I": "1/2", "γ/2π_MHz/T": 42.577, "natural_abundance_percent": 99.9885, "tests_on_radicals": {"with s-like spin": {"all_electron_a_in_HSE06_MHz": 1440, "VASP's_error_percent": {"HSE06": 0, "r²SCAN": 1, "PBEsol": 0}}}}, "⁷⁵As": {"I": "3/2", "γ/2π_MHz/T": 7.315, "Q_barn": 0.314, "natural_abundance_percent": 100.0, "tests_on_radicals": {"with s-like spin": {"all_electron_a_in_HSE06_MHz": 1127, "VASP's_error_percent": {"HSE06": 2, "r²SCAN": -3, "PBEsol": 3}}, "with pure p spin": {"all_electron_a_in_HSE06_MHz": -25.0, "VASP's_error_percent": {"HSE06": 43, "r²SCAN": 218, "PBEsol": -30}}, "VASP's_error_in_b_in_HSE06_percent": 1}}, "⁶⁹Ga": {"I": "3/2", "γ/2π_MHz/T": 10.248, "Q_barn": 0.171, "natural_abundance_percent": 60.108, "tests_on_radicals": {"with s-like spin": {"all_electron_a_in_HSE06_MHz": 1783, "VASP's_error_percent": {"HSE06": -1, "r²SCAN": -3, "PBEsol": 0}}, "with pure p spin": {"all_electron_a_in_HSE06_MHz": -310, "VASP's_error_percent": {"HSE06": 22, "r²SCAN": 31, "PBEsol": 5}}, "VASP's_error_in_b_in_HSE06_percent": -2}}, "¹⁴N": {"I": "1", "γ/2π_MHz/T": 3.078, "Q_barn": 0.02044, "natural_abundance_percent": 99.632, "tests_on_radicals": {"with s-like spin": {"all_electron_a_in_HSE06_MHz": 127, "VASP's_error_percent": {"HSE06": 2, "r²SCAN": 13, "PBEsol": 5}}, "with pure p spin": {"all_electron_a_in_HSE06_MHz": 26.2, "VASP's_error_percent": {"HSE06": 6, "r²SCAN": 67, "PBEsol": 22}}, "VASP's_error_in_b_in_HSE06_percent": 3}}}, "about_the_shells": "No symmetry was imposed on the runs. The approximate point group has those of the crystal's operations that keep the nearby atoms within 0.07 Å (0.2 Å in a flexible network, if its bonds match), and the main spins and their couplings within 15%, in HSE06 or on a mesh if one was run. Spins and tensors are averaged over it, since the supercell and its k-point often have less symmetry than the defect. Where they split like nuclei by more than that, the group found is too low. A shell is the nuclei of one element that lie about as far from the defect's middle and whose principal values match within about 5% of the largest, by symmetry or by chance. Its values are their mean, and its place, neighbours and axis are those of one of them. Only the defect's own atoms, those with the most spin and the most strongly coupled are given, and none that lies nearly as close to the defect's image in the next cell. The values are for one frozen structure, whose spin can be gathered on fewer atoms than ESR finds. A real centre that hops or tunnels between like distortions shows their average, and one on another of the host's sites may differ.", "approximate_point_group": "Cs", "shells": [{"nucleus": "¹H", "count": 1, "role": "the defect's own", "place_Å": "0.00 0.66 1.30", "from_the_nearest_atom_with_the_most_spin_Å": 1.82, "neighbours": "1 N at 1.06 Å and 1 Ga at 1.82 Å", "spin_on_each_atom": {"HSE06": 0.239, "DD-PBE0": 0.232, "r²SCAN": 0.219, "PBEsol": 0.196, "PBEsol on the mesh": 0.196}, "spin_in_its_sphere_in_HSE06": {"s": -0.009, "p": 0.029}, "isotropic_a_MHz": {"HSE06": -48.6, "DD-PBE0": -42.2, "r²SCAN": -40.7, "PBEsol": -17.0, "PBEsol on the mesh": -16.4}, "axial_b_MHz": {"HSE06": 39.4, "DD-PBE0": 37.9, "r²SCAN": 39.0, "PBEsol": 30.3, "PBEsol on the mesh": 30.1}, "principal_values_in_HSE06_MHz": [-88.1, -87.9, 30.2], "axis_of_b_in_HSE06": "0.00 0.97 -0.23"}, {"nucleus": "⁷⁵As", "count": 1, "role": "the defect's own", "place_Å": "0.00 -0.66 -1.30", "from_the_nearest_atom_with_the_most_spin_Å": 3.21, "neighbours": "4 Ga at 2.27 to 2.30 Å", "spin_on_each_atom": {"HSE06": 0.007, "DD-PBE0": 0.007, "r²SCAN": 0.005, "PBEsol": 0.009, "PBEsol on the mesh": 0.009}, "spin_in_its_sphere_in_HSE06": {"p": -0.002, "d": 0.003}, "isotropic_a_MHz": {"HSE06": 6.79, "DD-PBE0": 8.33, "r²SCAN": 10.6, "PBEsol": 13.7, "PBEsol on the mesh": 13.8}, "axial_b_MHz": {"HSE06": 0.35, "DD-PBE0": 0.41, "r²SCAN": 0.25, "PBEsol": 0.8, "PBEsol on the mesh": 1.27}, "principal_values_in_HSE06_MHz": [7.49, 6.49, 6.4], "axis_of_b_in_HSE06": "0.00 0.54 0.84", "quadrupole_coupling_eQVzz/h_MHz": {"HSE06": 14.6, "DD-PBE0": 14.3, "r²SCAN": 13.3, "PBEsol": 14.2, "PBEsol on the mesh": 13.9}, "η_in_HSE06": 0.94}, {"nucleus": "⁶⁹Ga", "count": 1, "role": "the one with the most spin in HSE06", "place_Å": "0.00 -1.06 1.89", "neighbours": "1 H at 1.82 Å and 3 N at 1.96 to 1.97 Å", "spin_on_each_atom": {"HSE06": 0.244, "DD-PBE0": 0.237, "r²SCAN": 0.232, "PBEsol": 0.2, "PBEsol on the mesh": 0.2}, "spin_in_its_sphere_in_HSE06": {"s": 0.12, "p": 0.155, "d": 0.009}, "isotropic_a_MHz": {"HSE06": 2355, "DD-PBE0": 2309, "r²SCAN": 2322, "PBEsol": 1997, "PBEsol on the mesh": 1972}, "axial_b_MHz": {"HSE06": 100, "DD-PBE0": 96.9, "r²SCAN": 96.1, "PBEsol": 78.5, "PBEsol on the mesh": 78.8}, "principal_values_in_HSE06_MHz": [2556, 2256, 2255], "axis_of_b_in_HSE06": "0.00 0.93 -0.38", "quadrupole_coupling_eQVzz/h_MHz": {"HSE06": 14.2, "DD-PBE0": 16.2, "r²SCAN": 16.3, "PBEsol": 26.2, "PBEsol on the mesh": 26.0}, "η_in_HSE06": 0.79}, {"nucleus": "¹⁴N", "count": 1, "place_Å": "0.00 1.70 1.12", "from_the_nearest_atom_with_the_most_spin_Å": 2.87, "neighbours": "1 H at 1.06 Å and 3 Ga at 1.90 Å", "spin_on_each_atom": {"HSE06": 0.155, "DD-PBE0": 0.15, "r²SCAN": 0.154, "PBEsol": 0.124, "PBEsol on the mesh": 0.123}, "spin_in_its_sphere_in_HSE06": {"s": 0.021, "p": 0.114}, "isotropic_a_MHz": {"HSE06": 61.3, "DD-PBE0": 59.4, "r²SCAN": 60.1, "PBEsol": 50.6, "PBEsol on the mesh": 51.0}, "core's_part_of_a_in_HSE06_MHz": -8.3, "axial_b_MHz": {"HSE06": 9.09, "DD-PBE0": 8.82, "r²SCAN": 8.95, "PBEsol": 7.16, "PBEsol on the mesh": 7.03}, "principal_values_in_HSE06_MHz": [79.5, 52.3, 52.2], "axis_of_b_in_HSE06": "0.00 0.97 -0.24", "quadrupole_coupling_eQVzz/h_MHz": {"HSE06": 0.7, "DD-PBE0": 0.73, "r²SCAN": 0.85, "PBEsol": 0.87, "PBEsol on the mesh": 0.88}, "η_in_HSE06": 0.4}, {"nucleus": "¹⁴N", "count": 1, "place_Å": "0.00 -0.81 3.84", "from_the_nearest_atom_with_the_most_spin_Å": 1.97, "neighbours": "4 Ga at 1.93 to 1.97 Å", "spin_on_each_atom": {"HSE06": 0.065, "DD-PBE0": 0.066, "r²SCAN": 0.066, "PBEsol": 0.063, "PBEsol on the mesh": 0.064}, "spin_in_its_sphere_in_HSE06": {"s": 0.011, "p": 0.036}, "isotropic_a_MHz": {"HSE06": 32.0, "DD-PBE0": 32.6, "r²SCAN": 34.7, "PBEsol": 33.7, "PBEsol on the mesh": 33.0}, "core's_part_of_a_in_HSE06_MHz": -2.23, "axial_b_MHz": {"HSE06": 2.83, "DD-PBE0": 2.84, "r²SCAN": 2.89, "PBEsol": 2.5, "PBEsol on the mesh": 2.58}, "principal_values_in_HSE06_MHz": [37.6, 29.3, 29.0], "axis_of_b_in_HSE06": "0.00 -0.39 0.92", "quadrupole_coupling_eQVzz/h_MHz": {"HSE06": 0.37, "DD-PBE0": 0.36, "r²SCAN": 0.35, "PBEsol": 0.3, "PBEsol on the mesh": 0.28}, "η_in_HSE06": 0.73}, {"nucleus": "¹⁴N", "count": 2, "place_Å": "-1.71 -1.80 1.30", "from_the_nearest_atom_with_the_most_spin_Å": 1.96, "neighbours": "4 Ga at 1.90 to 1.96 Å", "spin_on_each_atom": {"HSE06": 0.067, "DD-PBE0": 0.067, "r²SCAN": 0.068, "PBEsol": 0.063, "PBEsol on the mesh": 0.062}, "spin_in_its_sphere_in_HSE06": {"s": 0.009, "p": 0.038}, "isotropic_a_MHz": {"HSE06": 28.4, "DD-PBE0": 28.8, "r²SCAN": 31.0, "PBEsol": 28.7, "PBEsol on the mesh": 28.5}, "core's_part_of_a_in_HSE06_MHz": -2.51, "axial_b_MHz": {"HSE06": 3.02, "DD-PBE0": 3.03, "r²SCAN": 3.09, "PBEsol": 2.7, "PBEsol on the mesh": 2.63}, "principal_values_in_HSE06_MHz": [34.5, 25.4, 25.4], "axis_of_b_in_HSE06": "0.64 0.76 0.11", "quadrupole_coupling_eQVzz/h_MHz": {"HSE06": 0.87, "DD-PBE0": 0.86, "r²SCAN": 0.85, "PBEsol": 0.81, "PBEsol on the mesh": 0.8}, "η_in_HSE06": 0.95}, {"nucleus": "¹⁴N", "count": 2, "place_Å": "-3.23 -4.46 1.21", "from_the_nearest_atom_with_the_most_spin_Å": 4.75, "neighbours": "4 Ga at 1.93 to 1.95 Å", "spin_on_each_atom": {"HSE06": 0.009, "DD-PBE0": 0.009, "r²SCAN": 0.011, "PBEsol": 0.012, "PBEsol on the mesh": 0.011}, "spin_in_its_sphere_in_HSE06": {"s": 0.002, "p": 0.005}, "isotropic_a_MHz": {"HSE06": 5.19, "DD-PBE0": 5.65, "r²SCAN": 6.62, "PBEsol": 8.27, "PBEsol on the mesh": 8.66}, "core's_part_of_a_in_HSE06_MHz": -0.29, "axial_b_MHz": {"HSE06": 0.39, "DD-PBE0": 0.41, "r²SCAN": 0.45, "PBEsol": 0.47, "PBEsol on the mesh": 0.41}, "principal_values_in_HSE06_MHz": [5.97, 4.8, 4.78], "axis_of_b_in_HSE06": "0.56 0.81 0.15", "quadrupole_coupling_eQVzz/h_MHz": {"HSE06": -0.38, "DD-PBE0": -0.38, "r²SCAN": -0.38, "PBEsol": -0.35, "PBEsol on the mesh": -0.35}, "η_in_HSE06": 0.66}, {"nucleus": "¹⁴N", "count": 2, "place_Å": "1.60 -1.66 6.40", "from_the_nearest_atom_with_the_most_spin_Å": 4.82, "neighbours": "4 Ga at 1.94 to 1.95 Å", "spin_on_each_atom": {"HSE06": 0.005, "DD-PBE0": 0.005, "r²SCAN": 0.006, "PBEsol": 0.007, "PBEsol on the mesh": 0.007}, "spin_in_its_sphere_in_HSE06": {"s": 0.001, "p": 0.003}, "isotropic_a_MHz": {"HSE06": 3.27, "DD-PBE0": 3.68, "r²SCAN": 4.41, "PBEsol": 6.05, "PBEsol on the mesh": 5.62}, "core's_part_of_a_in_HSE06_MHz": -0.12, "axial_b_MHz": {"HSE06": 0.19, "DD-PBE0": 0.2, "r²SCAN": 0.21, "PBEsol": 0.18, "PBEsol on the mesh": 0.24}, "principal_values_in_HSE06_MHz": [3.65, 3.08, 3.07], "axis_of_b_in_HSE06": "0.43 -0.25 0.86", "quadrupole_coupling_eQVzz/h_MHz": {"HSE06": -0.12, "DD-PBE0": -0.12, "r²SCAN": -0.12, "PBEsol": -0.11, "PBEsol on the mesh": -0.11}, "η_in_HSE06": 0.74}], "agreement_between_methods": {"about": "Each is against HSE06. The overlap is 1 − Σ|s − s′|/Σ(|s| + |s′|) over all atoms, and is 1 where their spins are the same. The counts and the mean are over the shells above that have a principal value of 5 MHz or more in HSE06, and the mean is of the changes' sizes, in the principal value whose axis lies nearest to that of HSE06's largest.", "DD-PBE0": {"overlap_of_the_atoms'_spins": 0.98, "shells_with_the_same_sign_of_a": "7 of 7", "same_strongest_shell": true, "mean_change_in_the_largest_principal_value_percent": 7}, "r²SCAN": {"overlap_of_the_atoms'_spins": 0.96, "shells_with_the_same_sign_of_a": "7 of 7", "same_strongest_shell": true, "mean_change_in_the_largest_principal_value_percent": 15}, "PBEsol": {"overlap_of_the_atoms'_spins": 0.87, "shells_with_the_same_sign_of_a": "7 of 7", "same_strongest_shell": true, "mean_change_in_the_largest_principal_value_percent": 35}}, "host_crystal": {"space_group": "P6_3mc", "primitive_cell_Å": ["3.1839 0.0000 0.0000", "-1.5920 2.7574 0.0000", "0.0000 0.0000 5.1846"], "supercell_matrix": [[3, -1, 1], [-2, -3, 2], [1, -2, -2]], "nearest_image_Å": 12.6}, "run_times": ["a rough start in PBEsol or PBEsol+U, an HSE06 relaxation, and the couplings in HSE06 and then in the three other methods, and in PBEsol on a mesh, in VASP (157 atoms): 15,250 s on 32 vCPUs (AMD EPYC)."]}